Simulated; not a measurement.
{"formula": "Ba3P6O6N8", "space_group": "P-3", "property": "point defect", "of": {"defect": "interstitial H"}, "method": {"name": "r²SCAN supercell at one k-point, searched from several starting structures in PBEsol, corrected for its size, and set against HSE06's band edges", "program": "VASP 6.6.1, with our DFT code for the band edges and the permittivity, and pydefect 0.10.1 for the correction", "known_error": "Hydrogen's levels were 0.07 eV from measured ones on average in eight semiconductors, though in wide gaps it came out deep where a shallow state is also seen; formation energies were 0.5 eV off for Schottky and Frenkel pairs, nearly all in halides, and a like calculation of neutral oxygen vacancies was 0.8 eV off."}, "notes": ["Charges from +1 to −1 were calculated, in a supercell of 69 atoms whose images lie 9.8 Å apart. There, at one mean-value k-point, away from Γ, VASP relaxed eleven defect structures with PBEsol, and then, with r²SCAN, the best at each charge that the defect held. A relaxation stops, often at its first step in the second functional, once it is predicted to gain under 4 meV more in the first or 8 meV in the second, and that gain is counted. One that runs out of steps may have up to 50 meV left. The size correction (after Kumagai and Oba) uses a static permittivity of 9.9 to 11.0 by axis.", "Only its likeliest places were calculated, so a lower one may have been missed. Only the nearest neighbours are listed, so longer bonds may be left out. HSE06 often makes so wide a gap too narrow, by a few tenths of an eV or, in the widest, by over 2 eV, so levels may lie further from one edge or both than is given, and one just inside the true gap may be missed. The edges' error also passes into the formation energies of charged states, and of those with a shallow or localised carrier.", "The remaining notes are on the crystal's structure and ground state.", "The gap in r²SCAN is typically 20 to 30% too narrow, by our tests."], "caution": "Some of these results are doubtful; see the notes after them.", "structure": {"cell": {"a": 7.419, "c": 6.333}, "sites": [["Ba", "1a", 0, 0, 0], ["Ba", "2d", "1/3", "2/3", 0.1146], ["P", "6g", 0.1763, 0.4002, 0.6027], ["O", "6g", 0.0772, 0.3679, 0.8211], ["N", "2d", "1/3", "2/3", 0.5724], ["N", "6g", 0.0229, 0.3283, 0.4019]], "relaxed_in": "r²SCAN", "starting_structure": "a measured one from the Crystallography Open Database"}, "values": {"host_band_gap_eV": 6.03, "stable_charges": [1, -1], "transition_levels": [{"charges": "+1/-1", "above_valence_band_eV": 2.72, "below_conduction_band_eV": 3.31}], "formation_energy_with_fermi_level_at_valence_band_top_eV": {"+1": -0.98, "-1": 4.45}, "formation_energy_with_fermi_level_in_mid_gap_eV": 1.44, "growth_for_these_energies": {"favours_the_defect": "most", "chemical_potentials_from_elements_at_0_K_eV": {"H": -0.71}, "in_equilibrium_with": ["H₂ gas at 1000 K and 1 bar"]}}, "ground_state": {"method": "r²SCAN", "program": "our DFT code", "energy_above_hull_meV_per_atom": 0, "magnetic_order": "none"}, "notes_on_the_results": {"notes": ["Aligned by the mean electrostatic potential, HSE06's valence-band top lies 0.64 eV below r²SCAN's, and its conduction-band bottom 0.28 eV above r²SCAN's, whose gap is 5.11 eV with the supercell's settings. Unless it is said below, a deep level stays put while those edges move, so its depth changes by that edge's shift.", "The level (+1/−1) takes more than one electron at once (negative U), and there the charge 0 lies 1.13 eV higher with its hole self-trapped (and its self-interaction taken out).", "At a charge of +1, it has 1 N at 1.04 Å. At a charge of −1, it has 1 P at 1.42 Å, and one P atom has moved 0.9 Å towards it.", "These further numbers aren't settled. The distortion that traps the hole costs 2.55 eV, so that its light would peak at 1.89 eV.", "With the Fermi level at the valence-band top, the formation energy is 2.87 eV at a charge of 0. By these runs that charge is never stable.", "H₂ is taken as no richer than at 1000 K and 1 bar, and all else is at 0 K. Steam and hydrogen's other gaseous compounds are counted only as solids at 0 K, so in a crystal that hydrogen reduces easily the true formation energy is higher. With the Fermi level less than 0.98 eV above the valence-band top, or less than 1.57 eV below the conduction-band bottom, its energy is below zero, so it would form until it had pushed the Fermi level back."]}, "run_times": {"this_property": ["Our DFT code, r²SCAN single point (23 atoms, 36 k-points): 11 s on 4 vCPUs (AMD EPYC).", "Our DFT code, HSE06 single point with band energies (23 atoms, 18 k-points, bands at 2 k-points): 61 s on 16 vCPUs (AMD EPYC).", "Our DFT code, r²SCAN single point with band energies (23 atoms, 80 k-points, bands at 4 k-points): 15 s on 4 vCPUs (AMD EPYC).", "Our DFT code, r²SCAN DFPT Γ-point phonons, permittivity and Born charges with their ground state (23 atoms, 36 k-points, further k-points of its own for the field's response): 33 s on 16 vCPUs (AMD EPYC).", "pydefect, finite-size charge corrections, 17 runs: 2 to 5 s each on 4 vCPUs (AMD EPYC), summing to 52 s.", "Its runs, timed or not, include those on the perfect crystal, and any on an element, but not those behind its hull of competing phases."]}}